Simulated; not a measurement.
{"formula": "CsCo2P6O18", "space_group": "C2/m", "property": "relaxed structure and formation energy", "method": {"name": "r²SCAN+U (U = 2.3 eV on Co)", "program": "dft", "known_error": "On oxides and halides with a U in our tests, it missed measured formation enthalpies by 0.03 eV per atom and volumes by 1% on average. Its competing phases and elements may have used any of our builds. Put on one zero, their energies agreed within 0.13 meV per atom in nine of ten, but about one magnetic run in fifty ended in another state."}, "notes": ["The hull is built from a list of measured and predicted phases of these elements, in the same method. Most of those were relaxed by a learned potential and then loosely by DFT, which in a few left the potential's cell as it was.", "The energies of the metals with a U, and of O₂, F₂ and Cl₂, each have a shift that is fitted to measured formation enthalpies.", "The states at the Fermi level are averaged over about 0.1 eV.", "A label such as P1 counts that element's sites, in the structure's order.", "The formation energy is relative to bcc Cs, Co's fitted energy, black P (measured enthalpies usually start from red P or else from white P, which lies higher) and O₂'s fitted energy.", "Our list of phases has no other structure of this formula, so none was compared.", "r²SCAN+U can choose the wrong magnetic order, or give one to a crystal that really has none."], "caution": "Some of these results are doubtful; see the notes after them.", "values": {"formation_energy_eV_per_atom": -2.263, "energy_above_hull_meV_per_atom": 0, "band_gap_eV": 0.0, "states_at_fermi_level_per_eV_per_atom": 0.21, "unenhanced_sommerfeld_coefficient_mJ_per_K2_per_mol_of_atoms": 0.5, "density_g_per_cm3": 3.11, "volume_Å3_per_atom": 14.34, "magnetic_order": "antiferromagnetic", "kind_of_order_is_decided_in_this_method": false, "net_moment_μB_per_formula_unit": 0.0, "dimensions_of_bonding": 3, "is_polar": false, "nearest_neighbours_Å": {"P–O": 1.49, "Co–O": 2.0, "Cs–O": 3.29}, "neighbours": {"Cs": "8 O (4 at 3.29 and 4 at 3.54 Å) [4 more O at 4.16 Å]", "Co": "6 O (2 at 2.00, 2 at 2.04 and 2 at 2.09 Å) [CoO₆ octahedron, angles 87 to 93°]", "P1 and P2": "4 O at 1.49 to 1.59 Å", "O1 and O2": "2 P at 1.58 to 1.59 Å (136 to 143° apart)", "O3 and O5": "1 P at 1.49 to 1.50 Å, 1 Co at 2.04 to 2.09 Å (P–O–Co 126 to 132°) and 1 Cs at 3.29 to 3.54 Å", "O4": "1 P at 1.49 Å and 1 Co at 2.00 Å (P–O–Co 131°)"}, "lowest_mixture_of_other_formulas": [{"formula": "CsCoP4O12", "space_group": "P2_1", "share_of_atoms": 0.667, "formation_energy_eV_per_atom": -2.273, "structure_is_by_analogy": true}, {"formula": "CoP2O6", "space_group": "C2/c", "share_of_atoms": 0.333, "formation_energy_eV_per_atom": -2.231, "structure_is_from": "the Materials Project"}], "energy_above_that_mixture_meV_per_atom": -4}, "structure": {"cell": {"a": 12.808, "b": 12.694, "c": 5.1, "beta": 110.95}, "sites": [["Cs", "2a", 0, 0, 0], ["Co", "4f", 0.25, 0.25, 0.5], ["P", "4h", 0, 0.2524, 0.5], ["P", "8j", 0.1664, 0.3815, 0.9323], ["O", "4i", 0.3644, 0, 0.1614], ["O", "8j", 0.0486, 0.3294, 0.7613], ["O", "8j", 0.0925, 0.1915, 0.458], ["O", "8j", 0.1869, 0.3704, 0.2372], ["O", "8j", 0.2449, 0.1552, 0.1736]], "relaxed_in": "r²SCAN+U (U = 2.3 eV on Co)", "before_relaxation": {"source": "a guess, made by putting other elements into another crystal's structure, and relaxing or resizing it with learned potentials", "space_group": "C2/m", "cell": {"a": 12.86, "b": 12.779, "c": 5.154, "beta": 111.44}, "sites": [["Cs", "2a", 0, 0, 0], ["Co", "4f", 0.25, 0.25, 0.5], ["P", "4h", 0, 0.2615, 0.5], ["P", "8j", 0.1713, 0.38, 0.9341], ["O", "4i", 0.3485, 0, 0.1234], ["O", "8j", 0.0489, 0.3381, 0.7588], ["O", "8j", 0.0917, 0.2001, 0.4583], ["O", "8j", 0.1964, 0.3617, 0.2365], ["O", "8j", 0.247, 0.1567, 0.1924]]}}, "notes_on_the_results": {"notes": ["DFT reaches this structure both by itself and after a learned potential has taken the relaxation's first steps. No distortion of lower symmetry was looked for, except any that an order of spins or orbitals brings, so the crystal may be unstable against one.", "Through its 6 O, Co shares corners with 6 P. Through its 4 O, each P shares corners with 2 Co and 2 P (P–O–P 136 to 143°). That count leaves out Cs.", "Occupations of the d shells' natural orbitals, out of 1 for each spin, with U = 2.3 eV on Co: Co, majority 1.00 × 3, 0.99 × 2 and minority 1.00, 0.64, 0.16, 0.13, 0.05.", "The electrons with a U may settle in several states, and this is the lowest that a search found in this cell.", "Its Fermi level lies about 0.2 eV above a gap of about 1.0 eV, with 1 electron between them for every 27 atoms, and about 0.1 eV below a gap of about 2.2 eV, with 1 hole between them for every 27 atoms. A functional without exact exchange, or a high symmetry, can spread out a carrier that the real crystal traps.", "The crystal comes out as a metal with its U, which suits insulators: a U favours moments, and an order of charges or orbitals that would open a gap can be missed."]}, "run_times": {"relaxation_and_ground_state": ["The learned potential PET-OMat, first guess at the structure, which DFT may not use (27 atoms): 9 s on 4 vCPUs (AMD EPYC).", "r²SCAN+U single point, 25 runs: from 7 s (27 atoms, 81 k-points, light settings) to 2.6 min (27 atoms, 256 k-points, spin-polarised) on 16 vCPUs, summing to 16 min.", "r²SCAN+U single point (27 atoms, 24 k-points, spin-polarised): 95 s on 4 vCPUs (Intel Xeon).", "r²SCAN+U search for the lowest filling of the orbitals, 3 runs (27 atoms, 12 k-points, spin-polarised, light settings): 88 s to 24 min each on 4 vCPUs (Intel Xeon), summing to 49 min.", "r²SCAN+U relaxation, 2 runs (27 atoms, spin-polarised): 26 s (36 k-points, 7 steps) and 66 s (96 k-points, 6 steps) on 16 vCPUs.", "r²SCAN+U single point with band energies (27 atoms, 256 k-points, bands at 322 k-points, spin-polarised): 4.1 min on 16 vCPUs (Intel Xeon).", "Together these used 9.1 vCPU-hours."]}}